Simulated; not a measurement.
{"subject": "A step of wet etching: the Si–Si bond of Si(SiH₃)(PH₂)(OH)–SiH₃, attacked in water by HO₂⁻, as an oxidant, with 3 further water molecules", "context": "The cluster is a free molecule that stands for one site of silicon with phosphorus, with no lattice to hold it. The etchant is met in the SC-1 clean. Clusters and etchants are crossed systematically, so this needn't be a workable etch, and one step's rate isn't a film's etch rate.", "cluster_smiles": "O[Si:1]([SiH3])(P)[SiH3:2]", "etchant_smiles": "[O-:3][OH:4]", "numbered_atoms": "1 is the centre, 2 leaves it, and 3 or an atom like it attacks, and parts from 4. Protons on N, O, S and halogens are free to move, so the names are of the starting forms.", "total_charge": -1, "method": {"search": "A learned potential (OrbMol-v2), with a correction for the solvent that we fitted to DFT, searched at random for the complexes, intermediates and saddles, with protons passing directly or by way of the other molecules. It kept only paths on which the named etchant breaks the named bond, though a water may bind the centre too, and which leave the cluster's other bonds whole. So an attack by another of the molecules, on another bond or on a capping group may be faster. Most of that search ran on a quicker network that we taught to copy the potential, which then refined the lowest. All structures are closed shells, so no path by way of radicals, or of the solid's own electrons and holes, was searched.", "structures_and_vibrations": "B3LYP-D4 in PySCF, in a C-PCM continuum of water with SMD's radii (but at least 2 Å for metals), then converged the lowest candidates, followed each saddle downhill to both its ends by relaxations in short steps, and gave the vibrations, by differences of its forces. Its basis is def2-SVP on H to F, and def2-TZVP on heavier atoms without the main groups' f functions, with diffuse functions on N, chalcogens and halogens. Every structure, vibration and energy here is from DFT or beyond. ", "energies": "Final energies are single points by PySCF, in the def2-TZVPD basis with density fitting, in SMD's continuum of water at 25 °C, with SMD18's radii for Br and I and at least 2 Å for each metal. Elements past Kr have def2's scalar-relativistic core potentials, and there is no other relativity, no spin–orbit coupling and no counterpoise correction. The second continuum is C-PCM, with 1.2 times the van der Waals radii (1.32 Å for H, and at least 2.4 Å for metals) and no surface tensions. The values in a vacuum are on the same structures. There most ions with two or more negative charges don't bind their last electrons, which only the basis holds in. CCSD(T) is a composite estimate of its basis limit in a vacuum, with ωB97M-V's solvation energy added: Hartree–Fock in quadruple zeta, MP2's correlation extrapolated from triple and quadruple zeta (both by PySCF), and Psi4's DLPNO-CCSD(T) less its local MP2 in triple zeta, with its normal cut-offs, but for a tight one on pairs and looser ones on triples. The bases are jun-cc-pV(n+d)Z for H, B to F and Al to Cl, cc-pwCVnZ for the d block, and aug-cc-pwCVnZ less its highest diffuse shell for the heavier p block, with core potentials from Cu on. The d block's outer cores and the heavier p block's d shells are correlated, and other cores are frozen. On 14 small reactions of ours, the local approximation was 0.014 eV (0.6% of their mean size) from canonical CCSD(T) on average, and at most 0.04 eV (3%), and bound every complex a little too weakly.", "charges_and_bond_orders": "Charges, Wiberg's bond orders (both in intrinsic atomic orbitals) and frontier levels are ωB97M-V's in SMD. Atoms are numbered by their lines in that point's own structure, and angles are in degrees.", "free_energies": "A free energy adds to each method's energy the zero-point and thermal terms of a rigid rotor and harmonic oscillator, with Grimme's free-rotor entropy for soft modes, at 1 mol/L. Each state is the lowest arrangement that was found for it, with no symmetry number or entropy of conformers, so values are for one bond. Changes of conformer and of hydrogen bonds, the moves of protons away from an intermediate's centre or within the reactants' and products' complexes, and a metal's uptake of water are all taken to be fast.", "barriers_and_rates": "The barrier is the largest rise in free energy along the path, from the separate reactants, their complex, or any intermediate that is reached before that rise's top. B3LYP-D4, with estimated thermal terms, judges which minima off the path are so reached. But where such a minimum seemed deep enough to raise the barrier, and its way in lay within about 30 kJ/mol of that top, ωB97M-V at 25 °C settles it for all methods. Every method's barrier is along the path that is lowest by ωB97M-V, which needn't be its own lowest. Rates are Eyring's, with no tunnelling or recrossing. The continuum is that of pure water at 25 °C at every temperature, which is a rough stand-in for a hot or concentrated bath, and its own entropy is counted in the energy. Bringing molecules together costs a gas's entropy here, so a barrier from the separate reactants probably grows too fast with temperature, by roughly 15 kJ/mol in 100 K, and these rates give no reliable activation energy."}, "known_errors": "These calculations missed their check against measurements, in every method. On 31 measured rates of molecules in water, ωB97M-V's barriers are 13 kJ/mol (17%) off on average, which is over a hundredfold in rate. It orders 49 of 53 clearly different pairs of molecules' rates rightly, but its differences are about as far off as the measured ones are large. Against 19 etch rates of Si, Ge and their compounds, each taken as one site's barrier, it's 27 kJ/mol (30%) off, and orders only 16 of 21 clear pairs rightly, so it doesn't predict selectivities. Its 22 activation energies are 30 kJ/mol (51%) too low on average. No molecule tested an oxidation, fluoride's attack on Si, or any bond of Si or Ge but Si–O, and nothing tested HfO₂, ZrO₂, a low-k film or any III–V compound but AlN. For Si–Si and Si–H bonds, ωB97M-V's barriers are 4 kJ/mol (5%) off on average against five etch rates of silicon, in baths with no oxidant. In our oxidations by peroxides, ωB97M-V is on average 14 kJ/mol (about 12% of the barrier) above CCSD(T) at 100 highest saddles whose O–O is over 1.7 Å, by up to 49, but on average level with it at 292 shorter ones. So a barrier with a long O–O is probably too high, and its choice between two mechanisms with unlike O–O lengths is unreliable. The products' complex is the lowest oxidised form that was found, which may lie further steps beyond the last saddle. In our own tests, three new searches in place of the one, with an earlier and less thorough way of following them up, moved 102 barriers by 4 kJ/mol (6%) on average, 13 of them by over 10, and by at most 26. Converging and vibrating the structures again in a triple-zeta basis on every atom moved 21 smaller cases' barriers by 1.2 kJ/mol (1.4%) on average, and by at most 4. The forces leave out the grid's response. Adding it, on a finer grid, moved 34 structures' free energies by 0.3 kJ/mol on average (0.4% of a typical barrier), and by at most 3.", "separate_reactants": {"about": "The zero of every level is the cluster alone at 1 mol/L, and the etchant together with its waters at 1 mol/L, each in the continuum. The etchant's waters are arranged as in a further search, for forms with fewer hydrogen bonds, whose softer vibrations lower the free energy. ", "cluster": {"centre": "Si2", "centre's_charge": 0.65, "centre's_neighbours": [{"atoms": "Si2–Si4", "group": "SiH₃, which leaves", "length_ang": 2.347, "bond_order": 0.97, "charge": 0.38}, {"atoms": "Si2–O1", "group": "OH", "length_ang": 1.676, "bond_order": 0.74, "charge": -0.9, "hydrogen_bonds_accepted": 0, "angle_from_the_leaving_atom": 105}, {"atoms": "Si2–Si3", "group": "SiH₃", "length_ang": 2.354, "bond_order": 0.95, "charge": 0.35, "angle_from_the_leaving_atom": 111}, {"atoms": "Si2–P5", "group": "PH₂", "length_ang": 2.27, "bond_order": 0.98, "charge": -0.15, "angle_from_the_leaving_atom": 108}], "highest_filled_eV": -9.195, "lowest_empty_eV": 0.845}, "etchant_with_its_waters": {"molecules": "HO₂⁻ + 3 H₂O", "highest_filled_eV": -8.871, "imaginary_modes_counted_as_real_per_cm": ["54i"]}}, "mechanism": "oxidation in several steps", "lowest_path_found": [{"point": "the reactants' complex", "molecules": "Si₃H₈PO⁻ + H₂O₂ + 3 H₂O", "free_energy_at_25_C_kJ_per_mol": {"ωB97M-V": -2.8, "PBE0-D3(BJ)": -8.0, "r²SCAN-D4": -10.2, "LC-ωPBE-D3(BJ)": -1.3, "CCSD(T)": -4.7, "ωB97M-V in C-PCM": -6.8}, "energy_without_thermal_terms_by_ωB97M-V_kJ_per_mol": -73.2, "centre": "Si2", "centre's_charge": 0.69, "centre's_neighbours": [{"atoms": "Si2–Si5", "group": "SiH₃, which leaves", "length_ang": 2.36, "bond_order": 0.93, "charge": 0.31}, {"atoms": "Si2–O1", "group": "O", "length_ang": 1.619, "bond_order": 0.88, "charge": -1.0, "hydrogen_bonds_accepted": 3, "angle_from_the_leaving_atom": 113}, {"atoms": "Si2–Si3", "group": "SiH₃", "length_ang": 2.358, "bond_order": 0.93, "charge": 0.32, "angle_from_the_leaving_atom": 108}, {"atoms": "Si2–P4", "group": "PH₂", "length_ang": 2.288, "bond_order": 0.93, "charge": -0.19, "angle_from_the_leaving_atom": 104}]}, {"point": "saddle 1", "what": "Between the two ends of its descents, Si2–O6 forms.", "unstable_mode_per_cm": "68i", "that_mode_mostly_changes": ["Si2–O6"], "free_energy_at_25_C_kJ_per_mol": {"ωB97M-V": 30.4, "PBE0-D3(BJ)": 35.8, "r²SCAN-D4": 29.2, "LC-ωPBE-D3(BJ)": 38.0, "CCSD(T)": 34.9, "ωB97M-V in C-PCM": 25.8}, "energy_without_thermal_terms_by_ωB97M-V_kJ_per_mol": -48.6, "centre": "Si2", "centre's_charge": 0.71, "centre's_neighbours": [{"atoms": "Si2–Si5", "group": "SiH₃, which leaves", "length_ang": 2.346, "bond_order": 0.93, "charge": 0.33}, {"atoms": "Si2–O1", "group": "OH", "length_ang": 1.683, "bond_order": 0.72, "charge": -0.89, "hydrogen_bonds_accepted": 1, "angle_from_the_leaving_atom": 120}, {"atoms": "Si2–Si3", "group": "SiH₃", "length_ang": 2.342, "bond_order": 0.94, "charge": 0.36, "angle_from_the_leaving_atom": 113}, {"atoms": "Si2–P4", "group": "PH₂", "length_ang": 2.319, "bond_order": 0.85, "charge": -0.22, "angle_from_the_leaving_atom": 102}, {"atoms": "Si2–O6", "group": "O(O)", "length_ang": 2.428, "bond_order": 0.15, "charge": -0.54, "hydrogen_bonds_accepted": 2, "angle_from_the_leaving_atom": 81}]}, {"point": "intermediate 1", "what": "an adduct", "molecules": "Si₃H₁₀PO₃⁻ + 3 H₂O", "free_energy_at_25_C_kJ_per_mol": {"ωB97M-V": 8.9, "PBE0-D3(BJ)": 14.8, "r²SCAN-D4": 5.1, "LC-ωPBE-D3(BJ)": 23.6, "CCSD(T)": 12.0, "ωB97M-V in C-PCM": -0.7}, "energy_without_thermal_terms_by_ωB97M-V_kJ_per_mol": -73.0, "centre": "Si2", "centre's_charge": 0.86, "centre's_neighbours": [{"atoms": "Si2–Si5", "group": "SiH₃, which leaves", "length_ang": 2.357, "bond_order": 0.91, "charge": 0.31}, {"atoms": "Si2–O1", "group": "OH", "length_ang": 1.711, "bond_order": 0.66, "charge": -0.87, "hydrogen_bonds_accepted": 1, "angle_from_the_leaving_atom": 118}, {"atoms": "Si2–Si3", "group": "SiH₃", "length_ang": 2.361, "bond_order": 0.9, "charge": 0.3, "angle_from_the_leaving_atom": 119}, {"atoms": "Si2–P4", "group": "PH₂", "length_ang": 2.518, "bond_order": 0.62, "charge": -0.4, "angle_from_the_leaving_atom": 89}, {"atoms": "Si2–O6", "group": "O(O)", "length_ang": 1.817, "bond_order": 0.48, "charge": -0.55, "hydrogen_bonds_accepted": 1, "angle_from_the_leaving_atom": 95}]}, {"point": "saddle 2", "what": "Between the two ends of its descents, Si5–O6 forms, Si2–Si5 breaks, O6–O7 breaks and H11 moves from O1 to O7.", "unstable_mode_per_cm": "402i", "that_mode_mostly_changes": ["O6–O7", "Si5–O6"], "free_energy_at_25_C_kJ_per_mol": {"ωB97M-V": 33.6, "PBE0-D3(BJ)": 28.0, "r²SCAN-D4": -1.6, "LC-ωPBE-D3(BJ)": 60.1, "CCSD(T)": 26.2, "ωB97M-V in C-PCM": 24.0}, "energy_without_thermal_terms_by_ωB97M-V_kJ_per_mol": -45.5, "centre": "Si2", "centre's_charge": 0.9, "centre's_neighbours": [{"atoms": "Si2–Si5", "group": "SiH₃, which leaves", "length_ang": 2.503, "bond_order": 0.66, "charge": 0.26}, {"atoms": "Si2–O1", "group": "OH", "length_ang": 1.735, "bond_order": 0.59, "charge": -0.91, "hydrogen_bonds_accepted": 1, "angle_from_the_leaving_atom": 157}, {"atoms": "Si2–Si3", "group": "SiH₃", "length_ang": 2.348, "bond_order": 0.91, "charge": 0.3, "angle_from_the_leaving_atom": 96}, {"atoms": "Si2–P4", "group": "PH₂", "length_ang": 2.32, "bond_order": 0.83, "charge": -0.24, "angle_from_the_leaving_atom": 92}, {"atoms": "Si2–O6", "group": "O(O)", "length_ang": 1.746, "bond_order": 0.6, "charge": -0.57, "hydrogen_bonds_accepted": 1, "angle_from_the_leaving_atom": 69}], "other_changing_bonds": [{"atoms": "Si5–O6", "length_ang": 2.476, "bond_order": 0.16}, {"atoms": "O6–O7", "length_ang": 1.616, "bond_order": 0.81}]}, {"point": "the products' complex", "molecules": "Si₃H₈PO₂⁻ + 4 H₂O", "free_energy_at_25_C_kJ_per_mol": {"ωB97M-V": -528.6, "PBE0-D3(BJ)": -505.3, "r²SCAN-D4": -519.6, "LC-ωPBE-D3(BJ)": -515.4, "CCSD(T)": -538.0, "ωB97M-V in C-PCM": -535.0}, "energy_without_thermal_terms_by_ωB97M-V_kJ_per_mol": -599.3, "centre": "Si2", "centre's_charge": 1.2, "centre's_neighbours": [{"atoms": "Si2–Si5", "group": "SiH₃(O), which leaves", "length_ang": 3.107, "bond_order": 0, "charge": 1.03}, {"atoms": "Si2–O1", "group": "O", "length_ang": 1.601, "bond_order": 0.92, "charge": -1.02, "hydrogen_bonds_accepted": 3}, {"atoms": "Si2–Si3", "group": "SiH₃", "length_ang": 2.35, "bond_order": 0.9, "charge": 0.3}, {"atoms": "Si2–P4", "group": "PH₂", "length_ang": 2.282, "bond_order": 0.86, "charge": -0.23}, {"atoms": "Si2–O6", "group": "O(Si)", "length_ang": 1.668, "bond_order": 0.68, "charge": -1.02, "hydrogen_bonds_accepted": 0}], "imaginary_modes_counted_as_real_per_cm": ["10i"]}], "barrier": {"at_25_C_kJ_per_mol": {"ωB97M-V": 36.4, "PBE0-D3(BJ)": 43.8, "r²SCAN-D4": 39.4, "LC-ωPBE-D3(BJ)": 61.4, "CCSD(T)": 39.6, "ωB97M-V in C-PCM": 32.6}, "range_over_the_methods_kJ_per_mol": 28.8, "that_range_as_percent_of_ωB97M-V's_barrier": 79, "by_ωB97M-V_it_runs": "from the reactants' complex to saddle 2", "its_parts_by_ωB97M-V_kJ_per_mol": {"energy_in_a_vacuum": -5.2, "the_continuum": 32.8, "zero_point_energy": 0.6, "thermal_enthalpy": -3.8, "minus_T_times_entropy": 11.9}, "the_same_rise_by_the_structures'_B3LYP-D4_kJ_per_mol": 44.8}, "rates": [{"celsius": 25, "barrier_by_ωB97M-V_kJ_per_mol": 36.4, "log10_of_the_rate_per_second_with_1_mol_per_L_of_etchant": {"ωB97M-V": 6.4, "PBE0-D3(BJ)": 5.1, "r²SCAN-D4": 5.9, "LC-ωPBE-D3(BJ)": 2.0, "CCSD(T)": 5.8, "ωB97M-V in C-PCM": 7.1}, "log10_of_the_dilute_rate_constant_from_the_separate_reactants_by_ωB97M-V_L_per_mol_s": 6.9}, {"celsius": 80, "barrier_by_ωB97M-V_kJ_per_mol": 45.8, "log10_of_the_rate_per_second_with_1_mol_per_L_of_etchant": {"ωB97M-V": 6.1, "PBE0-D3(BJ)": 5.8, "r²SCAN-D4": 6.8, "LC-ωPBE-D3(BJ)": 2.2, "CCSD(T)": 5.9, "ωB97M-V in C-PCM": 7.3}}], "net_reaction": {"about": "That bond's reaction with the neutral reagent, between separate molecules in the continuum with no explicit water, each at 1 mol/L but for water, which is pure. The path's own products may differ from these, as by taking up water. Against eight measured equilibria, ωB97M-V's net reactions are 28 kJ/mol (109%) too favourable for the four in which HF replaces a borate's OH, and 6 (47%) off on average for the rest.", "smiles": "OO + O[Si]([SiH3])([SiH3])P >> O + O[Si]([SiH3])(P)O[SiH3]", "free_energy_at_25_C_kJ_per_mol": {"ωB97M-V": -525.3, "PBE0-D3(BJ)": -497.8, "r²SCAN-D4": -512.7, "LC-ωPBE-D3(BJ)": -514.0, "CCSD(T)": -534.0, "ωB97M-V in C-PCM": -527.3}, "energy_without_thermal_terms_by_ωB97M-V_kJ_per_mol": -541.1}, "other_saddles_or_held_points": {"about": "These are the structures' own B3LYP-D4 energies, with no thermal terms, above the reactants' complex. None is on the paths above.", "list": [{"between": ["the reactants' complex", "an intermediate with the bond whole"], "is_a_saddle": true, "energy_kJ_per_mol": 39.9, "changing_bonds_ang": ["Si–O 3.09"]}, {"between": ["the products' complex", "an intermediate with the bond whole"], "is_a_saddle": true, "energy_kJ_per_mol": 56.3, "changing_bonds_ang": ["Si–Si 2.45", "Si–O 2.59", "O–O 1.64"]}, {"between": ["intermediate 1", "an intermediate with the bond whole"], "is_a_saddle": true, "energy_kJ_per_mol": 64.4, "changing_bonds_ang": ["Si–O 3.00", "Si–O 2.52"]}]}, "starts_in_the_search": 8947, "series": ["Si(SiH₃)(OH)R–SiH₃, in which what changes is the group R on the centre", "Si(SiH₃)(PH₂)(OH)–SiH₃ with each etchant"], "structures_ang": {"the separate cluster": ["O -1.918 -0.019 -0.529", "Si -0.349 0.055 0.056", "Si 0.765 -1.997 -0.238", "Si 0.691 1.771 -1.161", "P -0.199 0.569 2.262", "H -2.526 -0.655 -0.119", "H 0.119 -3.067 0.571", "H 0.737 -2.408 -1.667", "H 2.183 -1.870 0.192", "H 0.612 1.499 -2.621", "H 0.041 3.081 -0.886", "H 2.121 1.854 -0.766", "H -1.158 1.617 2.219", "H -1.119 -0.430 2.685"], "the reactants' complex": ["O 0.096 -0.901 0.042", "Si 0.875 0.275 -0.753", "Si 0.214 0.409 -3.013", "P 3.149 0.042 -0.846", "Si 0.560 2.397 0.232", "O -2.452 -1.172 -0.288", "O -2.875 0.211 -0.295", "O 1.132 -3.360 -0.018", "O -0.223 -0.553 2.630", "O -2.593 0.736 2.344", "H -1.441 -1.090 -0.195", "H -1.252 0.638 -3.144", "H 0.907 1.524 -3.718", "H 0.533 -0.851 -3.745", "H 3.314 -0.239 0.538", "H 3.135 -1.324 -1.244", "H 1.096 2.440 1.622", "H 1.259 3.456 -0.550", "H -0.880 2.768 0.299", "H -2.823 0.457 0.669", "H 2.055 -3.230 -0.279", "H 0.750 -2.436 -0.004", "H -0.061 -0.733 1.652", "H -0.326 -1.425 3.038", "H -1.724 0.285 2.520", "H -2.426 1.677 2.505"], "saddle 1": ["O 0.852 1.631 -0.856", "Si -0.277 0.417 -1.146", "Si 0.546 -1.571 -2.071", "P -1.337 1.446 -2.935", "Si -2.046 0.066 0.354", "O 0.982 -0.555 0.688", "O 2.362 -0.077 0.606", "O 1.068 -3.040 1.606", "O 0.441 0.878 2.856", "O 0.119 3.245 1.400", "H 1.610 1.288 -0.331", "H 0.294 -1.698 -3.536", "H 2.020 -1.673 -1.876", "H -0.087 -2.749 -1.417", "H -2.208 2.292 -2.191", "H -2.307 0.422 -3.117", "H -3.167 -0.551 -0.410", "H -2.544 1.360 0.897", "H -1.756 -0.831 1.505", "H 2.783 -0.706 -0.007", "H 1.034 -2.106 1.241", "H 0.846 -3.605 0.852", "H 0.599 0.285 2.061", "H -0.337 0.511 3.299", "H 0.179 2.467 2.001", "H 0.329 2.854 0.528"], "intermediate 1": ["O -0.575 -0.952 0.761", "Si -0.456 -0.402 -0.855", "Si -1.525 1.564 -1.604", "P -2.578 -1.597 -1.496", "Si 0.703 -1.738 -2.412", "O 0.986 0.613 -0.418", "O 2.151 -0.183 -0.033", "O 2.223 -0.221 2.714", "O 0.864 2.767 1.237", "O -0.328 0.816 2.859", "H -1.307 -1.573 0.891", "H -0.819 2.862 -1.402", "H -2.864 1.699 -0.958", "H -1.772 1.437 -3.069", "H -3.284 -1.460 -0.265", "H -2.143 -2.926 -1.218", "H 1.977 -1.163 -2.933", "H -0.151 -2.022 -3.602", "H 1.040 -3.068 -1.823", "H 2.107 -0.202 0.960", "H 1.317 0.113 2.929", "H 2.242 -1.130 3.050", "H 0.963 2.018 0.595", "H 1.757 2.930 1.575", "H -0.001 1.622 2.400", "H -0.525 0.196 2.116"], "saddle 2": ["O 1.436 1.043 0.183", "Si 0.258 0.061 0.995", "Si 1.369 -0.793 2.879", "P -0.962 1.942 1.592", "Si -1.757 -1.407 1.205", "O 0.190 -1.112 -0.296", "O 1.529 -1.228 -1.193", "O -1.316 0.384 -2.341", "O 0.542 -0.974 -3.821", "O 0.264 2.606 -1.766", "H 1.912 0.474 -0.459", "H 2.109 -2.057 2.586", "H 0.403 -1.111 3.970", "H 2.363 0.162 3.452", "H 0.094 2.715 2.151", "H -1.432 1.448 2.836", "H -1.435 -2.834 1.512", "H -2.711 -1.441 0.055", "H -2.585 -0.947 2.368", "H 1.146 -1.179 -2.103", "H -1.002 -0.186 -1.612", "H -0.838 1.234 -2.192", "H -0.225 -0.464 -3.462", "H 0.159 -1.789 -4.177", "H -0.230 3.320 -1.336", "H 0.719 2.134 -1.025"], "the products' complex": ["O 0.426 0.318 -0.059", "Si -0.895 -0.501 -0.444", "Si -1.254 -0.632 -2.763", "P -0.805 -2.566 0.523", "Si -2.738 1.075 1.499", "O -2.271 0.200 0.186", "O 1.391 0.032 2.395", "O 2.718 -0.192 -1.287", "O 0.438 2.974 -0.324", "O 3.831 -0.771 1.232", "H 3.025 0.647 -1.662", "H -0.151 -1.387 -3.420", "H -2.527 -1.339 -3.077", "H -1.318 0.714 -3.400", "H -1.873 -3.136 -0.224", "H 0.216 -3.061 -0.334", "H -2.156 2.439 1.447", "H -2.299 0.414 2.753", "H -4.216 1.170 1.483", "H 0.988 0.143 1.482", "H 0.911 -0.714 2.785", "H 1.835 0.021 -0.861", "H -0.285 3.287 0.240", "H 0.418 1.980 -0.224", "H 3.030 -0.528 1.748", "H 3.557 -0.586 0.306"]}, "run_times": ["search by a learned potential (OrbMol-v2) plus a model of solvation (26 atoms): 772 s on 32 vCPUs (AMD EPYC).", "convergence of saddles, with the descents to their ends, by B3LYP-D4 in C-PCM water, in PySCF, 5 runs (26 atoms): 589 to 977 s each on 8 vCPUs (AMD EPYC, Intel Xeon).", "relaxation of the lowest candidates by B3LYP-D4 in C-PCM water, in PySCF, 3 runs (26 atoms): 415 to 560 s each on 8 vCPUs (AMD EPYC, Intel Xeon).", "vibrations by B3LYP-D4 in C-PCM water, in PySCF, 7 runs (14 to 26 atoms): 127 to 1,163 s each on 16 vCPUs (AMD EPYC, Intel Xeon).", "def2-TZVPD single points in PySCF, in four functionals in SMD water, and in ωB97M-V also in C-PCM and a vacuum, 13 runs (3 to 26 atoms): 18 to 973 s each on 4 vCPUs (AMD EPYC, Intel Xeon).", "search by a learned potential (OrbMol-v2) plus a model of solvation, 3 runs (12 to 15 atoms): 19 to 329 s each on 16 vCPUs (AMD EPYC, Intel Xeon).", "relaxation of the lowest candidates by B3LYP-D4 in C-PCM water, in PySCF, 5 runs (3 to 15 atoms): 17 to 204 s each on 4 vCPUs (AMD EPYC).", "vibrations by B3LYP-D4 in C-PCM water, in PySCF, 3 runs (3 to 12 atoms): 7 to 170 s each on 4 vCPUs (AMD EPYC).", "search by a learned potential (OrbMol-v2) plus a model of solvation, 2 runs (3 to 4 atoms): 10 to 60 s each on 4 vCPUs (AMD EPYC)."]}